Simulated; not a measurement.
{"formula": "Hf2Co21B6", "space_group": "Fm-3m", "property": "Bader charges", "method": {"name": "r²SCAN, with Bader's analysis of the density", "program": "our DFT code", "known_error": "In our tests on over 100 crystals, our DFT code's and VASP's mean charges of an element differed by 0.01 e in the median, and by about 0.3 e at most, in perchlorates, where our DFT code's match a calculation with all the electrons."}, "notes": ["Sites are numbered by element in the order of the structure's list, and are given only where an element's atoms differ by 0.05 e or more.", "A Bader charge is not an oxidation state: in a salt it's usually smaller, and in an alloy it also counts how the atoms share the space.", "Our own script averages the atoms' charges, and gives any maximum of the density on a bond between two like atoms of a non-metal or metalloid to those atoms.", "Electrons between the atoms, as in an electride, count as an atom's unless the density has a maximum there.", "The values leave out spin–orbit coupling.", "The remaining notes are on the crystal's structure and ground state.", "r²SCAN puts the magnetic metals Cr, Fe and Co too low in energy beside many of their compounds, so one that has been made can seem unstable, most of all where that element is among its competing phases.", "r²SCAN can give a metal moments that are too large, or that the real one lacks, and can choose the wrong order."], "structure": {"cell": {"a": 10.525}, "sites": [["Hf", "8c", 0.25, 0.25, 0.25], ["Co", "4a", 0, 0, 0], ["Co", "32f", 0.3863, 0.3863, 0.3863], ["Co", "48h", 0, 0.1718, 0.1718], ["B", "24e", 0.2704, 0, 0]], "relaxed_in": "r²SCAN", "starting_structure": "a calculated one from the Materials Project"}, "values": {"mean_charges_e": {"Hf": 1.64, "Co": -0.01, "B": -0.52}, "charges_of_unlike_sites_e": {"Co1": 0.29, "Co2": -0.03, "Co3": -0.01}, "mean_basin_volumes_Å3": {"Hf": 12.0, "Co": 10.6, "B": 7.6}}, "ground_state": {"method": "r²SCAN", "program": "our DFT code", "energy_above_hull_meV_per_atom": 44, "magnetic_order": "ferromagnetic"}, "run_times": {"this_property": ["Our DFT code, r²SCAN single point with Bader charges (29 atoms, 7×7×7 k-mesh, spin-polarised): 6.3 min on 16 vCPUs (AMD EPYC)."]}}